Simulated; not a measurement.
{"formula": "InP", "space_group": "P6_3mc", "property": "spin–orbit splittings at the band edges", "method": {"name": "r²SCAN with spin–orbit coupling", "program": "dft", "known_error": "In our tests on 11 semiconductors with no atom heavier than tellurium, r²SCAN's split-off energies were typically 5% under the measured ones (in Carrier and Wei, arXiv:cond-mat/0403409), while its gaps are usually too narrow, and its spin splittings have had only one test against measurement (Sakano et al., arXiv:1205.3005)."}, "notes": ["The bands, and so the gap, were made self-consistent with spin–orbit coupling, with no atom moved.", "The remaining notes are on the crystal's structure and ground state.", "The gap in r²SCAN+rVV10 is typically 20 to 30% too narrow, by our tests."], "values": {"r²SCAN_gap_without_the_coupling_eV": 1.16, "r²SCAN_gap_with_the_coupling_eV": 1.14, "valence_top_at": "Γ", "conduction_bottom_at": "Γ", "valence_split_off_energy_eV": 0.093, "valence_spin_splitting_meV": 0, "valence_spin_splitting_coefficient_α_eV_Å": "under 0.05", "conduction_spin_splitting_meV": 0, "conduction_spin_splitting_coefficient_α_eV_Å": 0.06}, "measured": ["Measured on InP (P63mc): band gap 1.42 eV (nanostructure, 300 K, photoluminescence)."], "structure": {"cell": {"a": 4.154, "c": 6.821}, "sites": [["In", "2b", "1/3", "2/3", 0], ["P", "2b", "1/3", "2/3", 0.3744]], "relaxed_in": "r²SCAN+rVV10", "starting_structure": "a calculated one from the Open Quantum Materials Database"}, "ground_state": {"method": "r²SCAN+rVV10", "program": "dft", "energy_above_hull_meV_per_atom": 0, "magnetic_order": "none"}, "notes_on_the_results": {"notes": ["Without the coupling, the valence edge at Γ has three levels within 114 meV. With it, the second pair of levels there lies 39 meV lower than the first, and the third 163 meV lower. That fits one threefold level which the crystal field has split, with a split-off energy of 93 meV, though the levels' orbitals weren't examined.", "Without the coupling, the conduction edge isn't a threefold level that lies clear of the other bands, so it gets no split-off energy.", "Spins at the valence edge: the band's two branches lie within 1 meV of each other. Near Γ they have no splitting that is linear in k, or one with a coefficient under 0.05 eV Å.", "Spins at the conduction edge: the band's two branches lie within 1 meV of each other. Near Γ they part by 2αk, with a linear coefficient α of 0.06 eV Å across [0 0 1] and next to nothing along it. The spins circle round the point at right angles to k, in Rashba's pattern. Their component along any one axis makes up at most 50% of their squared length, with each direction of k weighted by its splitting squared."]}, "run_times": {"this_property": ["r²SCAN single point, 2 runs (4 atoms): 6 s (144 k-points) and 6 s (486 k-points) on 4 vCPUs (Intel Xeon).", "r²SCAN single point with band energies, 2 runs (4 atoms, 144 k-points): 4 s (bands at 3 k-points) and 6 s (bands at 64 k-points) on 4 vCPUs.", "r²SCAN+SOC single point with band energies (4 atoms, 144 k-points, with a search for the band edges): 12 s on 16 vCPUs (AMD EPYC).", "Together these used 4.7 vCPU-minutes."]}}